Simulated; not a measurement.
{"material": "ZnO with Mg on 75% of the cation sites, stress-free", "series": ["ZnO with n Mg on cation sites, in a cell of 48 formula units, stress-free: the number n changes"], "method": "Plane-wave PAW DFT in our DFT code, with static nuclei, in a neutral periodic cell of 48 formula units, Mg36Zn12O48. Structures were searched with the learned potential PET-MAD, which also proposed the steps, and relaxed on r²SCAN+rVV10's forces at the k-point (¼, ¼, ¼). Values in r²SCAN, PBEsol and LDA are each relaxed again in that functional, on its own lattice, and HSE06's are single points on the r²SCAN+rVV10 structures. Energies, gaps and charges are taken on four k-points that include Γ, after a search for lower electronic states, which also tries spin in the main method, and in the others if the gap is narrow. A gap is between the last filled and the first empty level there, a defect's included. The smooth cutoff is centred at 570 eV, or 510 eV in HSE06. The cell's size and c/a are free, and it keeps its hexagonal shape. The cations are in one fixed quasi-random arrangement. Coordinations are Hoppe's effective ones, with their weighted bond lengths. The dopants' and vacancies' sites aren't searched again in the reversed state, so it can differ in energy. Uniform reversal is a climbing elastic band on which the columns of atoms along c are held in step. The atoms are otherwise free. A barrier is its top over the starting state. That top wasn't tested for a second unstable direction, so a lower way may lie beside it. The polarisation is half the charge that a reversal moves along c, by Berry phases. Those phases, and the images' and the reversed state's energies, are at (¼, ¼, ¼). The steepest slope is the field along c at which the band's own path would run downhill throughout. Nothing is relaxed in a field, so it only estimates the intrinsic coercive field. Real films switch by nuclei and moving walls, at lower fields. The free path holds no atoms, and its barrier depends on the cell's size. It was searched with PET-MAD, on which its way between the saddles rests. The other methods have only the saddle that is highest in the main one.", "known_errors": ["The checks against measurements give mean differences, for r²SCAN+rVV10 unless another method is named. Our marks were set beforehand. A value's is in brackets, and changes between compositions or stresses have to be within 50% of their size, with 80% going the right way.", "The polarisation, against the remanent one of AlScN, AlBN, AlYN, AlGdN, GaScN and ZnMgO films: 7% off on 15 values (mark 10%); the changes are 37% off; 6 of 6 go the right way. This met our marks.", "The steepest slope of a uniform reversal's energy against its polarisation, in stress-free cells, against alloy films' coercive fields: 4.0 times as large on 9 values (mark 50%). This missed our marks. In clamped AlScN it's 6 times. Films switch by nuclei and moving walls.", "That slope's relative changes, against those of coercive fields: the changes are 39% off; 12 of 14 go the right way. This met our marks.", "Barriers have no measured values. Other dopants weren't checked, nor the effects of vacancies.", "VASP's r²SCAN+rVV10 differs by 1% on 6 barriers (of 228 meV per formula unit on average).", "In undoped crystals, on 24 barriers (of 409 meV per formula unit on average), the differences from the RPA are 3% for r²SCAN+rVV10, 4% for r²SCAN, 8% for PBEsol, 4% for LDA and 2% for HSE06.", "The free path is searched twice, the second time harder, and the lower sound one is kept. ", "Our DFT code warns that the Berry phases' mesh is coarse, but 2×2×4 k-points changed 7 polarisations by 0.2% at most.", "Another quasi-random arrangement of the dopants changed 12 uniform barriers by 4% on average, and 19 meV per formula unit at most."], "doubts": ["Some of these results are doubtful; see the notes after them."], "starting_state": {"r²SCAN+rVV10": {"a_A": 3.263, "c_A": 5.083, "c_over_a": 1.558, "mean_u": 0.3898, "least_and_most_buckling_of_a_column_A": [0.55, 0.57], "volume_per_cation_site_A3": 23.43, "by_element": {"Mg": {"coordination": 4.0, "bond_A": 1.966, "bader_charge_e": 1.73}, "Zn": {"coordination": 4.0, "bond_A": 1.978, "bader_charge_e": 1.26}, "O": {"coordination": 4.0, "bond_A": 1.969, "bader_charge_e": -1.61}}}, "gap_eV": {"r²SCAN+rVV10": 3.17, "HSE06": 4.34}}, "uniform_reversal": {"by the layered hexagonal structure": {"motion": "Each buckled layer flattens, and buckles the other way.", "barrier_meV_per_formula_unit": {"r²SCAN+rVV10": 11.7, "r²SCAN": 15.7, "PBEsol": 12.8, "LDA": 9.4, "HSE06": 19.9}, "polarisation_uC_per_cm2": {"r²SCAN+rVV10": 77.0, "r²SCAN": 77.3, "PBEsol": 76.7, "LDA": 78.3}, "steepest_slope_as_a_field_there_and_back_MV_per_cm": {"r²SCAN+rVV10": [13.0, 13.2], "r²SCAN": [12.0, 12.1], "PBEsol": [11.2, 11.3], "LDA": [13.3, 13.4]}, "reversed_state's_energy_meV_per_formula_unit": {"r²SCAN+rVV10": -0.1, "r²SCAN": -0.1, "PBEsol": -0.2, "LDA": -0.2}, "r²SCAN+rVV10": {"note": "A structure on the way lies below both polar states, so they're only metastable against it.", "anions'_mean_travel_against_the_cations_A": 1.121, "effective_charge_of_an_anion_over_that_travel_e": -2.01, "images": {"charge_switched_uC_per_cm2": [0.0, 6.4, 14.2, 23.3, 38.6, 58.5, 76.8, 95.1, 114.6, 130.5, 139.7, 147.5, 153.9], "energy_meV_per_formula_unit": [0.0, 3.1, 8.8, 11.7, 3.2, -26.3, -52.0, -26.8, 2.4, 11.6, 8.6, 2.9, -0.1], "largest_force_left_eV_per_A": 0.03}}, "top": {"r²SCAN+rVV10": {"a_A": 3.347, "c_A": 4.73, "c_over_a": 1.413, "mean_u": 0.4257, "least_and_most_buckling_of_a_column_A": [0.35, 0.35], "volume_per_cation_site_A3": 22.94, "by_element": {"Mg": {"coordination": 4.0, "bond_A": 1.976, "bader_charge_e": 1.74}, "Zn": {"coordination": 4.0, "bond_A": 1.98, "bader_charge_e": 1.27}, "O": {"coordination": 4.0, "bond_A": 1.977, "bader_charge_e": -1.62}}}, "gap_eV": {"r²SCAN+rVV10": 3.15, "HSE06": 4.27}}}}, "lowest_free_path_found": {"search": "PET-MAD relaxed 10 paths, towards 1 reversed state. The one that was kept, by its r²SCAN+rVV10 top, began as the route by the layered hexagonal structure, taken as a moving front. It has 2 high summits in PET-MAD, of which r²SCAN+rVV10 refined 2.", "barrier_meV_per_formula_unit": {"r²SCAN+rVV10": 11.7, "r²SCAN": 15.7, "PBEsol": 12.7, "LDA": 9.4, "HSE06": 19.9}, "note": "Its columns are in step at its top, as at a saddle of uniform reversal, though a single atom can lead the motion there.", "PET-MAD": {"deepest_well_on_the_way_under_both_polar_states_meV_per_formula_unit": 50}, "r²SCAN+rVV10": {"barrier_eV_per_cell": 0.56, "columns_at_the_top": {"under a fifth of the way": 24, "on their way": 0, "over four fifths of the way": 0}}, "top": {"r²SCAN+rVV10": {"a_A": 3.347, "c_A": 4.728, "c_over_a": 1.412, "mean_u": 0.4259, "least_and_most_buckling_of_a_column_A": [0.34, 0.36], "volume_per_cation_site_A3": 22.93, "by_element": {"Mg": {"coordination": 4.0, "bond_A": 1.976, "bader_charge_e": 1.74}, "Zn": {"coordination": 4.0, "bond_A": 1.981, "bader_charge_e": 1.27}, "O": {"coordination": 4.0, "bond_A": 1.977, "bader_charge_e": -1.62}}}, "gap_eV": {"r²SCAN+rVV10": 3.16, "HSE06": 4.28}}}, "changes": {"from": "ZnO, stress-free", "the barrier to uniform reversal by the layered hexagonal structure, in meV per formula unit": {"r²SCAN+rVV10": -95.9, "r²SCAN": -103.1, "PBEsol": -108.9, "LDA": -115.0, "HSE06": -111.3, "methods_agree_on_the_sign": "yes"}, "the barrier on the lowest free path found, in meV per formula unit": {"r²SCAN+rVV10": -55.2, "r²SCAN": -46.2, "PBEsol": -47.1, "LDA": -57.8, "HSE06": -35.8, "methods_agree_on_the_sign": "yes", "note": "The two paths differ in kind, as only one has its rows in step at its top."}, "the polarisation that reverses by the layered hexagonal structure, in μC/cm²": {"r²SCAN+rVV10": -8.4, "r²SCAN": -7.6, "PBEsol": -8.9, "LDA": -10.0, "methods_agree_on_the_sign": "yes"}}, "r²SCAN+rVV10_structure_at_the_top_by_the_layered_hexagonal_structure": {"cell_A": [[10.04, 0.0, 0.0], [0.0, 11.593, 0.0], [0.0, 0.0, 9.459]], "fractional_positions": {"Mg": "0.9978 0.9994 0.9929; 0.9995 0.1677 0.2436; 0.1670 0.4168 0.2331; 0.0021 0.0002 0.4895; 0.0009 0.1675 0.7384; 0.9992 0.5039 0.9901; 0.1648 0.7481 0.9931; 0.1664 0.9165 0.2387; 0.9992 0.4958 0.4912; 0.1679 0.7510 0.4891; 0.0013 0.6660 0.7336; 0.1663 0.9166 0.7442; 0.3333 0.0002 0.9927; 0.4991 0.2509 0.9863; 0.3344 0.1682 0.2430; 0.4993 0.4137 0.2453; 0.3325 0.9998 0.4904; 0.3321 0.1664 0.7381; 0.5031 0.4182 0.7366; 0.3358 0.5004 0.9903; 0.4975 0.7505 0.9911; 0.3345 0.6649 0.2432; 0.5016 0.9168 0.2424; 0.3309 0.4977 0.4923; 0.5031 0.7485 0.4916; 0.3321 0.6664 0.7399; 0.4987 0.9168 0.7402; 0.6686 0.9971 0.9871; 0.8344 0.2502 0.9905; 0.6660 0.1658 0.2330; 0.8340 0.4165 0.2368; 0.8305 0.2516 0.4915; 0.8378 0.7517 0.9842; 0.6684 0.6691 0.2329; 0.6703 0.5014 0.4830; 0.8344 0.9182 0.7342", "Zn": "0.1664 0.2472 0.9925; 0.1658 0.2537 0.4891; 0.1672 0.4149 0.7487; 0.9981 0.6676 0.2487; 0.5026 0.2489 0.4958; 0.6638 0.0028 0.4944; 0.6673 0.1672 0.7486; 0.8310 0.4186 0.7456; 0.6642 0.4991 0.9988; 0.8318 0.9161 0.2472; 0.8287 0.7477 0.4966; 0.6659 0.6645 0.7491", "O": "0.9987 0.0007 0.2065; 0.1665 0.2484 0.2056; 0.9978 0.1675 0.4563; 0.1661 0.4181 0.4443; 0.0023 0.0010 0.7012; 0.1669 0.2511 0.7028; 0.9992 0.1657 0.9509; 0.1665 0.4170 0.9637; 0.9996 0.5025 0.2021; 0.1669 0.7484 0.2069; 0.9991 0.6655 0.4648; 0.1671 0.9167 0.4502; 0.0006 0.4971 0.7043; 0.1678 0.7514 0.7011; 0.0018 0.6668 0.9435; 0.1659 0.9160 0.9582; 0.3343 0.0009 0.2058; 0.4989 0.2502 0.1969; 0.3342 0.1673 0.4563; 0.5000 0.4162 0.4583; 0.3321 0.9995 0.7027; 0.5008 0.2500 0.7110; 0.3331 0.1657 0.9504; 0.5011 0.4177 0.9485; 0.3361 0.4993 0.2027; 0.4983 0.7509 0.2033; 0.3348 0.6653 0.4561; 0.4996 0.9159 0.4558; 0.3327 0.4990 0.7050; 0.5008 0.7490 0.7048; 0.3321 0.6666 0.9526; 0.4989 0.9165 0.9522; 0.6674 0.9979 0.1985; 0.8343 0.2498 0.2020; 0.6664 0.1667 0.4455; 0.8343 0.4155 0.4471; 0.6652 0.0016 0.7091; 0.8323 0.2512 0.7050; 0.6674 0.1661 0.9623; 0.8326 0.4179 0.9607; 0.6649 0.4994 0.2128; 0.8367 0.7520 0.1963; 0.6672 0.6677 0.4435; 0.8323 0.9166 0.4635; 0.6684 0.5017 0.6949; 0.8313 0.7492 0.7109; 0.6667 0.6668 0.9644; 0.8349 0.9173 0.9442"}}, "notes_on_the_results": {"doubts": ["In r²SCAN+rVV10 the band by the layered hexagonal structure passes through a structure 52 meV per formula unit below both polar states. The barrier that is given counts from the start, and the climb out of that structure is larger.", "In PET-MAD the free path passes through a structure 50 meV per formula unit below both polar states. The barrier that is given counts from the start, and the climb out of that structure is larger."]}, "run_times": ["one route's r²SCAN+rVV10 relaxations and elastic bands in our DFT code, with starts and steps from PET-MAD (96 atoms): 629 s on 4 vCPUs (AMD EPYC).", "a search for paths with PET-MAD, and its r²SCAN+rVV10 saddles in our DFT code (96 atoms): 1,892 s on 8 vCPUs (AMD EPYC).", "a search for paths with PET-MAD, and its r²SCAN+rVV10 saddles in our DFT code (96 atoms): 4,124 s on 16 vCPUs (AMD EPYC).", "r²SCAN+rVV10 single points in our DFT code, with a search for lower electronic states and Bader charges (96 atoms): 326 s on 8 vCPUs (AMD EPYC).", "the phases, bands and saddle relaxed again in r²SCAN, in our DFT code, with steps from PET-MAD (96 atoms): 745 s on 4 vCPUs (AMD EPYC).", "r²SCAN single points in our DFT code, with a search for lower electronic states (96 atoms): 82 s on 8 vCPUs (AMD EPYC).", "the phases, bands and saddle relaxed again in PBEsol, in our DFT code, with steps from PET-MAD (96 atoms): 318 s on 4 vCPUs (AMD EPYC).", "PBEsol single points in our DFT code, with a search for lower electronic states (96 atoms): 67 s on 8 vCPUs (AMD EPYC).", "the phases, bands and saddle relaxed again in LDA, in our DFT code, with steps from PET-MAD (96 atoms): 303 s on 4 vCPUs (AMD EPYC).", "LDA single points in our DFT code, with a search for lower electronic states (96 atoms): 64 s on 8 vCPUs (AMD EPYC).", "HSE06 single points in our DFT code, with a search for lower electronic states (96 atoms): 41 s on one H200.", "r²SCAN+rVV10 single points in our DFT code, with a search for lower electronic states and Berry phases (96 atoms): 152 s on 8 vCPUs (AMD EPYC).", "r²SCAN single points in our DFT code, with a search for lower electronic states and Berry phases (96 atoms): 119 s on 8 vCPUs (AMD EPYC).", "PBEsol single points in our DFT code, with a search for lower electronic states and Berry phases (96 atoms): 93 s on 8 vCPUs (AMD EPYC).", "LDA single points in our DFT code, with a search for lower electronic states and Berry phases (96 atoms): 80 s on 8 vCPUs (AMD EPYC)."]}